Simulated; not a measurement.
{"formula": "Rb4SrBr6", "space_group": "R-3c", "property": "Bader charges", "method": {"name": "r²SCAN+rVV10, with Bader's analysis of the density", "program": "our DFT code", "known_error": "In our tests on over 100 crystals, our DFT code's and VASP's mean charges of an element differed by 0.01 e in the median, and by about 0.3 e at most, in perchlorates, where our DFT code's match a calculation with all the electrons."}, "notes": ["A Bader charge is not an oxidation state: in a salt it's usually smaller, and in an alloy it also counts how the atoms share the space.", "Our own script averages the atoms' charges, and gives any maximum of the density on a bond between two like atoms of a non-metal or metalloid to those atoms.", "The remaining notes are on the crystal's structure and ground state.", "The gap of a halide in r²SCAN+rVV10 is typically 25 to 35% too narrow, by our tests."], "structure": {"cell": {"a": 13.23, "c": 16.452}, "sites": [["Rb", "6a", 0, 0, 0.25], ["Rb", "18e", 0.378, 0, 0.25], ["Sr", "6b", 0, 0, 0], ["Br", "36f", 0.032, 0.1986, 0.3936]], "relaxed_in": "r²SCAN+rVV10", "starting_structure": "a calculated one from the Alexandria database"}, "values": {"mean_charges_e": {"Rb": 0.85, "Sr": 1.55, "Br": -0.82}, "mean_basin_volumes_Å3": {"Rb": 29.2, "Sr": 18.6, "Br": 44.2}}, "ground_state": {"method": "r²SCAN+rVV10", "program": "our DFT code", "energy_above_hull_meV_per_atom": 10, "magnetic_order": "none"}, "notes_on_the_results": {"notes": ["The basins leave out 4% of the cell, where the density is under 0.001 electrons per bohr³."]}, "run_times": {"this_property": ["Our DFT code, r²SCAN+rVV10 single point with Bader charges (22 atoms, 54 k-points): 20 s on 16 vCPUs (Intel Xeon)."]}}